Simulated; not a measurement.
{"formula": "La3Cu2Zn", "space_group": "Cmmm", "property": "plasma frequency and Fermi velocity", "method": {"name": "r²SCAN", "program": "The DFT code and BoltzTraP2 26.3.1", "known_error": "In our tests on 28 metals, its plasma frequencies missed the measured ones by 13% in the median and were mostly too high, most of all in the magnets Fe and FeSn, at 1.7 and 2.6 times the measured."}, "notes": ["BoltzTraP2 interpolated the bands from 602 irreducible k-points. The sums over the Fermi surface are at 300 K, without spin–orbit coupling. The plasma frequency is Drude's, unscreened. All electrons are taken to have one mean free path λ, which isn't calculated. Correlations that make electrons heavier are left out."], "structure": {"cell": {"a": 5.202, "b": 15.533, "c": 3.703}, "sites": [["La", "2a", 0, 0, 0], ["La", "4i", 0, 0.3273, 0], ["Cu", "4j", 0, 0.1582, 0.5], ["Zn", "2c", 0.5, 0, 0.5]], "relaxed_in": "r²SCAN", "starting_structure": "a calculated one from the Alexandria database"}, "values": {"plasma_frequency_eV": 4.3, "rms_fermi_velocity_1e5_m_per_s": 4.79, "resistivity_times_mean_free_path_1e-16_ohm_m2": 13.8, "lowest_plasma_frequency_eV": 4.14, "highest_plasma_frequency_eV": 4.42, "resistivity_times_mean_free_path_along_best_axis_1e-16_ohm_m2": 12.8, "resistivity_times_mean_free_path_along_worst_axis_1e-16_ohm_m2": 15.4}, "ground_state": {"method": "r²SCAN", "program": "dft", "energy_above_hull_meV_per_atom": 38, "magnetic_order": "none"}, "notes_on_the_results": {"notes": ["The plasma frequency is 4.42 eV along c, 4.35 along a and 4.14 along b, with a root mean square of 4.30. On their own k-mesh, these sums have 0.77 states per eV and atom at the Fermi level.", "The resistivity times λ is 12.8 × 10⁻¹⁶ Ω m² along c, 13.4 along a and 15.4 along b, with a harmonic mean of 13.8."]}, "run_times": {"this_property": ["r²SCAN single point with band energies (6 atoms, 288 k-points, bands at 100 k-points): 16 s on 4 vCPUs (AMD EPYC).", "r²SCAN single point with band energies, 4 runs (6 atoms, 288 k-points): from 10 s (bands at 602 k-points) to 19 s (bands at 320 k-points) on 16 vCPUs, summing to 55 s.", "BoltzTraP2, band interpolation and Boltzmann transport, 3 runs (6 atoms, 7 bands): from 4 s (100 irreducible k-points) to 6 s (602 irreducible k-points) on 4 vCPUs (Intel Xeon), summing to 16 s.", "Together these used 17 vCPU-minutes."]}}